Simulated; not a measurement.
{"fragment": "CCHCHCHC", "formula": "C5H3", "covered_by": "O*, 8 in the cell, or 8.5 a nm²", "face": "NiAl(110)", "about": "Part of a network of reactions for the thermal atomic layer deposition of NiAl on itself. The slab was cut from the crystal at rev-vdW-DF2's lattice (a = 2.881 Å), and is 6.2 Å thick, with its lowest 50% of atoms held and Al and Ni outermost. In rev-vdW-DF2 it had the lowest surface energy of 8 endings of 5 low-index faces that aren't polar, each in its smallest cell, at chemical potentials midway between those of the film's equilibria with its two neighbouring solids. In rev-vdW-DF2's tests of this slab with Cl, CO and an adatom, a finer k-mesh than the energies' moved an energy of adsorption by up to 0.02 eV (1.2%), a wider cell (where the site was the same) by 0.01 eV (1.1%), and more held layers by 0.04 eV (2.9%), where the percentages are of those energies' mean size.", "method": "Plane-wave PAW DFT in our DFT code. rev-vdW-DF2 made the structures and vibrations, from starts that learned potentials proposed, and r²SCAN+rVV10, optB88-vdW and RPBE are single points on those structures. optB88-vdW is close kin to rev-vdW-DF2, so their agreement shows little. RPBE has no dispersion, so it binds large fragments too weakly, to the slab and to each other. A star marks what is adsorbed. Energies are electronic, with no zero-point energy unless they say so. PET-MAD ran with D3 dispersion. The slab is Al32Ni32, with its lowest 32 atoms held, in a cell of 0.94 nm² by 22.5 Å, with a dipole correction. Its k-mesh is 2×2 shifted for structures and 3×3 for energies, which are extrapolated from a Gaussian smearing of 0.2 eV. Each energy had a search for lower electronic states. rev-vdW-DF2's also tested for a magnet, and the other methods have spin only where it found one. In a bond or a structure the slab's atoms are marked (s) and the layer's (l), and z is from the slab's highest atom under the layer alone. Atoms count as bonded within 1.22 times the sum of their covalent radii plus 0.1 Å, and hollows of different stacking aren't told apart. Wavenumbers are with the slab held still, so by the reduced mass the stretch of a bond to one of its atoms is too low, by up to about half where that atom is much the lighter. The layer is held still too, so the stretch of a heavy atom's bond to one of its light atoms can be several times too low. The layer's copies are spectators, and whatever the equation names is added to them. Every structure has that same count, which stay whole on the slab but are arranged anew, and its energy is taken against the layer alone, as its own search arranged it, which needn't be the lowest way. What is added can squeeze the spectators into the rest of a small cell, which can cost more than on a wide face at this coverage. Only a metal atom that is added, bare or in a complex, may bond to spectators, and not if one of its ligands is their like. Any other bond to one counts as another species, and so as another step. Whether such a layer would form, or last at a process's temperature, isn't tested here.", "the_layer_alone_in_rev-vdW-DF2": {"copies_by_their_bonds": {"O to 2 Al and 1 Ni": 8}}, "known_errors": ["Against 9 binding energies of H, O and small molecules on Ru, Rh and Ir, derived from measurements, the mean absolute error was 0.33 eV (29% of the mean size) in rev-vdW-DF2, 0.49 (43%) in r²SCAN+rVV10, 0.33 (29%) in optB88-vdW and 0.29 (25%) in RPBE. In rev-vdW-DF2, all of them were too strong. RPBE's error is mostly that of NH₃ and two alkanes, which it binds too weakly or not at all. In rev-vdW-DF2, 7 differences between them of over 0.2 eV (0.61 on average) were 25% off, and 100% had the right sign. So rev-vdW-DF2 missed our pass mark (0.2 eV and 25%, with differences under 50% off and 85% right in sign). Trends between faces are barely tested. No measured case had a halogen, a precursor or a large ligand, or was on Mo or a compound.", "That check is of clean faces. Among spectators only two values were checked, water's binding among O on Ru and CO's barrier to burning among O on Rh (with 0.44 of a layer, against the measured 0.5), and the mean absolute error was 0.18 eV (20% of the mean size) in rev-vdW-DF2, 0.33 (37%) in r²SCAN+rVV10, 0.18 (21%) in optB88-vdW and 0.27 (30%) in RPBE. These are too few for a pass.", "A lower arrangement may exist. A fragment that is no step's reactant has seldom had such a start.", "Of 161 random states and tops on covered faces, a search twice as long from another seed found one lower by over 0.1 eV for 29 (18%), by 1.12 eV at most, and only a higher one for 25. It found one for 1 of the 2 that had none.", "In 14 random cases with no spin in the narrower cells, VASP's r²SCAN+rVV10 gave the saddles' heights over their two ends within 0.008 eV of this program's on average (1.0% of their mean size), and 0.04 eV at worst."], "search": "The learned potential PET-MAD relaxed 56 starts, and then 32 changes to the lowest. Some were set aside, as it broke up (10 starts); it bonded to a spectator (5 starts); one of the slab's atoms left its site (2 starts); a spectator rose out of contact with the slab (1 start). Another learned potential relaxed the lowest again. DFT relaxed 3 of the proposed structures.", "reaction": "5 CH4(g) → CCHCHCHC* + 8.5 H2(g)", "its_energy_eV": {"covered": {"rev-vdW-DF2": 6.96, "r²SCAN+rVV10": 7.52, "optB88-vdW": 6.86, "RPBE": 8.42, "range": "1.56 eV, 21% of their mean size (0.66 eV without RPBE)", "signs": "agree"}, "clean": {"rev-vdW-DF2": 6.35, "r²SCAN+rVV10": 6.93, "optB88-vdW": 6.35, "RPBE": 7.79}}, "rise_from_the_clean_face_eV": {"rev-vdW-DF2": 0.61, "r²SCAN+rVV10": 0.58, "optB88-vdW": 0.51, "RPBE": 0.64, "range": "0.13 eV, 22% of their mean size (0.10 eV without RPBE)", "signs": "agree"}, "in_rev-vdW-DF2": {"bonded": "C to 2 Al and 2 Ni (×2)", "bonded_on_the_clean_face": "C to 1 Al and 2 Ni; C to 2 Al and 2 Ni", "bonds_to_the_slab_Å": {"C1–Ni(s)": [1.91, 1.94], "C1–Al(s)": [2.11, 2.11], "C8–Ni(s)": [1.91, 1.94], "C8–Al(s)": [2.11, 2.11]}, "own_bonds_Å": {"C1–C2": 1.4, "C2–H3": 1.1, "C2–C4": 1.4, "C4–H5": 1.09, "C4–C6": 1.4, "C6–H7": 1.1, "C6–C8": 1.4}, "bader_charge_e": -2.14, "bader_charges_e": {"C1": -1.14, "C2": -0.03, "H3": 0.07, "C4": 0.0, "H5": 0.05, "C6": -0.03, "H7": 0.07, "C8": -1.14}, "work_function_eV": {"the_layer_alone": 5.76, "with_it": 5.07}, "wavenumbers_cm-1": "97 190 218 325 413 423 463 516 585 588 724 840 871 932 1002 1126 1182 1218 1312 1427 1443 3015 3018 3093", "to_the_nearest_spectators_Å": ["C8–O(l) 3.11", "C1–O(l) 3.11", "C1–O(l) 3.11"], "structure_Å": "C1 0.00 0.00 0.88; C2 -0.10 -0.13 2.27; H3 0.42 0.62 2.89; C4 -0.81 -1.13 2.95; H5 -0.82 -1.12 4.04; C6 -1.52 -2.14 2.27; H7 -2.05 -2.88 2.89; C8 -1.61 -2.27 0.88; Al(s) 1.69 -1.08 0.24; Al(s) -1.58 1.24 0.24; Ni(s) -0.80 -1.14 -0.43; Ni(s) 0.75 1.05 -0.58; Al(s) -3.30 -1.19 0.24; Al(s) -0.02 -3.51 0.24; Ni(s) -2.35 -3.32 -0.58; O(l) -4.71 -2.02 0.88; O(l) -1.27 2.84 0.88; O(l) 3.10 -0.25 0.88"}, "run_times": ["a search for a fragment's layers with the learned potential PET-MAD (80 atoms): 1,300 s on 16 vCPUs (AMD EPYC).", "anneals by molecular dynamics, and relaxations with a learned potential, and not DFT (72 atoms): 71 s on one shared H100.", "relaxations with a learned potential, and not DFT, 2 runs (72 to 80 atoms): 1 s each on one shared H100.", "rev-vdW-DF2 relaxation of a slab in our DFT code, 8 runs (72 to 80 atoms): 26 to 86 s each on 16 vCPUs (AMD EPYC, Intel Xeon).", "rev-vdW-DF2 single point on a slab in our DFT code, with a search for lower electronic states, 3 runs (72 to 80 atoms): 20 to 187 s each on 16 vCPUs (AMD EPYC).", "a search for a fragment's poses with the learned potential PET-MAD (72 atoms): 406 s on 16 vCPUs (AMD EPYC).", "a search for a fragment's poses among spectators with the learned potential PET-MAD (80 atoms): 435 s on 16 vCPUs (Intel Xeon).", "r²SCAN+rVV10 single point on a slab in our DFT code, with a search for lower electronic states, 2 runs (72 to 80 atoms): 71 to 138 s each on 16 vCPUs (AMD EPYC, Intel Xeon).", "optB88-vdW single point on a slab in our DFT code, with a search for lower electronic states, 2 runs (72 to 80 atoms): 22 to 41 s each on 16 vCPUs (AMD EPYC).", "RPBE single point on a slab in our DFT code, with a search for lower electronic states, 2 runs (72 to 80 atoms): 17 to 32 s each on 16 vCPUs (AMD EPYC).", "rev-vdW-DF2 force constants of an adsorbate by finite differences in our DFT code, 2 runs (80 atoms): 232 to 752 s each on 16 vCPUs (AMD EPYC, Intel Xeon)."]}